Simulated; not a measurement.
{"subject": "SiGe with O on 6.25% of the Si sites (1.5×10²¹ cm⁻³)", "series": ["Dopants on 6.25% of the Si sites of SiGe (1.5×10²¹ cm⁻³)", "O on Si in SiGe"], "host": {"name": "SiGe", "space_group": "F-43m", "conventional_vectors_ang": {"a": [5.547, 0.0, 0.0], "b": [0.0, 5.547, 0.0], "c": [0.0, 0.0, 5.547]}, "about": "Its lattice was relaxed beforehand in our DFT code, with r²SCAN. It's an ordered model of an alloy whose real crystals are usually disordered.", "conduction_edge_at": "0.83 of the way from Γ to X", "valence_edge_at": "Γ"}, "cell": {"about": "One neutral dopant in a periodic cell with the undoped lattice, so the dopants form an ordered array, all of them substitutional, with no pairs, clusters or compensating defects. It doesn't show whether so much can be dissolved, or how much of it would be active in a real sample. In particular, one neutral dopant can't form a negative DX centre by taking another's electron.", "formula": "Ge16Si15O", "nearest_dopants_apart_ang": 9.6, "vectors_ang": [[-5.547, 5.547, 5.547], [5.547, -5.547, 5.547], [5.547, 5.547, -5.547]]}, "structure": {"method": "r²SCAN in VASP 6.6.1 (our patched build), on a k-mesh of 3×3×3, through Γ, with our own optimiser. PBEsol first relaxed 6 starts with no symmetry in a cell of 64 atoms: the dopant on its site, with its neighbours moved out or in, with a bond broken in either of two ways, and shaken. r²SCAN then relaxed the lowest few there, each with the symmetry that it nearly had, and the best once more with no symmetry and a bond stretched. The lowest, and up to three others that might be lower at this concentration, were then relaxed in this cell. A form with less symmetry is taken only if it's lower by about 0.03 eV. In r²SCAN, a dopant whose valence differs from the replaced atom's began with a moment, and unless one is given lost it, or was lower without it. A hybrid's own relaxation, which wasn't run, might trap a carrier that this leaves free. This form came from a further start in r²SCAN, with one or two bonds broken and no moment.", "known_error": "The search can miss a lower form for a dopant with two or more spare electrons. ", "site": "Si site, beside 4 Ge", "point_group": "mm2", "keeps_the_site's_symmetry": false, "dopant's_move_ang": 0.79, "bonds_ang": ["Ge 1.882", "Ge 1.882", "Ge 2.825", "Ge 2.825"], "the_replaced_atom's_bonds_ang": ["Ge 2.402", "Ge 2.402", "Ge 2.402", "Ge 2.402"], "atoms_near_the_dopant_ang": ["O 0.000 0.000 0.000", "Ge -0.723 1.229 1.229", "Ge -0.723 -1.229 -1.229", "Ge 2.241 1.216 -1.216", "Ge 2.241 -1.216 1.216", "Si -2.047 -0.028 2.784", "Si -2.047 2.784 -0.028", "Si -2.047 0.028 -2.784", "Si -2.047 -2.784 0.028", "Si 0.800 2.632 2.632", "Si 0.800 -2.632 -2.632", "Si 0.807 -2.639 2.639", "Si 0.807 2.639 -2.639", "Ge -3.436 1.451 -1.451", "Ge -3.436 -1.451 1.451"], "other_forms": [{"energy_over_it_eV": 0.04, "site": "Si site, beside 4 Ge", "point_group": "3m", "keeps_the_site's_symmetry": false, "dopant's_move_ang": 0.67, "bonds_ang": ["Ge 2.054", "Ge 2.054", "Ge 2.054", "Ge 2.966"]}, {"energy_over_it_eV": 0.1, "site": "Si site, beside 4 Ge", "point_group": "-43m", "keeps_the_site's_symmetry": true, "dopant's_move_ang": 0.0, "bonds_ang": ["Ge 2.221", "Ge 2.221", "Ge 2.221", "Ge 2.221"]}], "notes": ["Here the host is distorted throughout the cell, which changes its bands too.", "Another site or form lies close, and the other methods might prefer it."]}, "lattice_strain": {"method": "r²SCAN in VASP 6.6.1 (our patched build): the doped cell's stress, less the undoped cell's and corrected for the plane waves' cutoff and the forces left on its atoms, over the host's stiffness. This is the strain that would free the cell, to first order, averaged over the dopant's orientations. It includes the free carriers' own effect. The bands below are at the undoped lattice, and the gap's further change is the undoped host's under this strain, in r²SCAN.", "known_error": "Against measured lattices, for 17 dopants in Si, Ge, diamond, GaAs, GaSb and two oxides, the median error in the strain over the dopants' density was 0.25 Å³, or 9%, with every sign right, which passed our check. In those oxides, Nb's in SrTiO₃ was 1% too large, and Sn's in In₂O₃ 37% too small. It has no layered host.", "mean_linear_strain_percent": -0.531, "linear_strain_over_the_dopants'_density_ang3": -3.62, "gap's_further_change_eV": -0.025}, "bands": {"method": "Each method is a self-consistent run in VASP 6.6.1 (our patched build) on the structure above, with a Gaussian smearing of 0.08 eV and no spin–orbit coupling. Our own script unfolds its orbitals by projecting them on the host's Bloch states. A doped cell's band edge is where most of the weight of the host's edge state has gone, so the dopant's own states may lie in the gap beyond it. Where the dopant splits degenerate states, an edge or valley is the mean of those that fold onto one k-point of the cell. Changes are from the same cell with no dopant, and an edge's own shift is against the mean potential at the cores of the host's atoms beyond the dopant's neighbours. A share on an atom is that of the weight within all the atoms' spheres. Carriers count as free where over half of their orbital (or 35%, if that gives a whole number of them) lies on the host's few states nearest the edge, or nearly all on its nearest dozen, and the edge itself holds some. Two filled orbitals that share one such state evenly count as one. The plane waves reach 430 eV, with the PAW files Ge_GW, O_GW and Si_GW. Levels are from the doped cell's valence edge, and their ranges are over the k-points that were run. The dopant's own are the states with over a quarter of their weight on it, within the energies that were looked at. For these levels, an edge that isn't well defined is taken as the undoped cell's, aligned by the potential at the cores, or, in a cell with no free carriers or partly filled band, as its lowest empty level, if that is higher.", "known_error": "Which of a dopant's carriers are bound, and its own levels, weren't checked against measurements, and one dopant in a cell can't be a mixture of charge states. Mo on 6.25% of In₂O₃'s In sites has no free electrons here in HSE06, though measured Mo-doped films have 2 to 5×10²⁰ cm⁻³. In our tests on F in ZnO and Al in Si, a cutoff of 620 eV with finer grids moved the meta-GGAs' change of gap, Fermi level and mass by at most 1%. For Al in 54 atoms of Si, a finer k-mesh moved HSE06's by 3%, 1% and under 1%. The array's shape matters. For 147 dopants in two shapes of cell, scaled to one concentration, r²SCAN's change of gap differed by a median of 0.012 eV (28% of it), and for one in ten by over 0.04 eV, or more than its own size. ", "HSE06, a screened hybrid": {"k_mesh": "2×2×2, shifted off Γ", "spin": "It was run without spin.", "outcome": "It gives no free carriers.", "undoped_gap_eV": 1.091, "gap_change_eV": 0.502, "conduction_edge": {"shift_eV": 0.319, "weight_kept_percent": 76, "on_the_dopant_percent": 2.9, "split_between": [{"shift_eV": -0.359, "weight_percent": 9}, {"shift_eV": 0.319, "weight_percent": 75}]}, "valence_edge": {"shift_eV": -0.183, "weight_kept_percent": 73, "on_the_dopant_percent": 2.6, "split_between": [{"shift_eV": -0.319, "weight_percent": 45}, {"shift_eV": 0.038, "weight_percent": 28}, {"shift_eV": 1.015, "weight_percent": 12}]}, "gap_between_the_cell's_filled_and_empty_bands_at_the_k_points_run_eV": 0.538, "next_valleys": [{"band": "conduction", "at": "L", "from_the_edge_when_undoped_eV": 0.426, "change_eV": null}], "conduction_band_at_the_level_that_one_electron_for_each_dopant_would_reach": {"slope_over_the_undoped_band's": 0.9, "at_each_pair_of_k_points": [1.06, 0.81, 0.91], "with_only_the_seven_nearest_put_down_to_the_array": 0.87, "with_the_array's_own_slowing": 0.77, "weight_kept_percent": 70, "on_the_dopant_percent": 2.6, "mostly_in_its_shell": "s", "on_the_replaced_atom_when_undoped_percent": 3.0}, "impurity_bands_in_the_gap": [{"range_at_its_few_k_points_eV": [0.76, 1.2], "on_the_dopant_percent": 5, "on_its_neighbours_percent": 49, "can_hold_electrons": 2}], "energies_looked_at_eV": [-0.7, 3.3], "notes": ["The cell's own gap is narrower than that between these edges, since other states lie between them.", "Its k-mesh is too coarse to give a wide band's mean level or filling, and may part one such band into several entries."]}, "r²SCAN, a meta-GGA": {"k_mesh": "6×6×6, shifted off Γ", "spin": "It was run without spin.", "outcome": "The dopant mixes so strongly with the host's valence band that its holes are neither clearly free nor clearly bound, so they are given no number, Fermi level or mass.", "undoped_gap_eV": 0.774, "conduction_edge": {"shift_eV": 0.319, "weight_kept_percent": 75, "on_the_dopant_percent": 3.2, "split_between": [{"shift_eV": -0.356, "weight_percent": 7}, {"shift_eV": 0.319, "weight_percent": 75}]}, "valence_edge": {"note": "It isn't well defined, since the dopant spreads its weight over levels that lie well apart.", "split_between": [{"shift_eV": -0.366, "weight_percent": 15}, {"shift_eV": -0.303, "weight_percent": 27}, {"shift_eV": 0.009, "weight_percent": 27}, {"shift_eV": 0.717, "weight_percent": 15}]}, "gap_between_the_cell's_filled_and_empty_bands_at_the_k_points_run_eV": 0.168, "next_valleys": [{"band": "conduction", "at": "L", "from_the_edge_when_undoped_eV": 0.421, "change_eV": null}], "impurity_bands_in_the_gap": [{"mean_eV": 0.44, "range_eV": [0.18, 0.8], "filled_percent": 0, "on_the_dopant_percent": 6, "on_its_neighbours_percent": 47, "can_hold_electrons": 2}], "energies_looked_at_eV": [-0.9, 2.7]}, "TASK, a meta-GGA made for band gaps": {"k_mesh": "6×6×6, shifted off Γ", "spin": "It was run without spin.", "outcome": "It gives no free carriers.", "undoped_gap_eV": 1.106, "conduction_edge": {"shift_eV": 0.32, "weight_kept_percent": 78, "on_the_dopant_percent": 2.6}, "valence_edge": {"note": "It isn't well defined, since the dopant spreads its weight over levels that lie well apart.", "split_between": [{"shift_eV": -0.392, "weight_percent": 15}, {"shift_eV": -0.328, "weight_percent": 27}, {"shift_eV": 0.034, "weight_percent": 28}, {"shift_eV": 0.866, "weight_percent": 15}]}, "gap_between_the_cell's_filled_and_empty_bands_at_the_k_points_run_eV": 0.241, "next_valleys": [{"band": "conduction", "at": "L", "from_the_edge_when_undoped_eV": 0.541, "change_eV": null}], "impurity_bands_in_the_gap": [{"mean_eV": 0.54, "range_eV": [0.27, 0.9], "filled_percent": 0, "on_the_dopant_percent": 6, "on_its_neighbours_percent": 49, "can_hold_electrons": 2}], "energies_looked_at_eV": [-1.0, 3.0]}, "LAK, a meta-GGA made for gaps and bonding": {"k_mesh": "6×6×6, shifted off Γ", "spin": "It was run without spin.", "outcome": "It gives no free carriers.", "undoped_gap_eV": 1.112, "conduction_edge": {"shift_eV": 0.304, "weight_kept_percent": 78, "on_the_dopant_percent": 2.8}, "valence_edge": {"note": "It isn't well defined, since the dopant spreads its weight over levels that lie well apart.", "split_between": [{"shift_eV": -0.305, "weight_percent": 44}, {"shift_eV": 0.038, "weight_percent": 28}, {"shift_eV": 0.908, "weight_percent": 13}]}, "gap_between_the_cell's_filled_and_empty_bands_at_the_k_points_run_eV": 0.369, "next_valleys": [{"band": "conduction", "at": "L", "from_the_edge_when_undoped_eV": 0.451, "change_eV": null}], "impurity_bands_in_the_gap": [{"mean_eV": 0.64, "range_eV": [0.41, 0.97], "filled_percent": 0, "on_the_dopant_percent": 6, "on_its_neighbours_percent": 50, "can_hold_electrons": 2}], "energies_looked_at_eV": [-0.9, 3.0]}, "agreement": "The methods that give one agree on the number of free carriers."}, "run_times": ["PBEsol relaxation of a doped cell in VASP, 6 runs (64 atoms): 253 to 489 s each on 8 vCPUs (AMD EPYC, Intel Xeon).", "r²SCAN relaxation of a doped cell in VASP, 4 runs (64 atoms): 331 to 2,008 s each on 16 vCPUs (AMD EPYC, Intel Xeon).", "r²SCAN relaxation of a doped cell in VASP, 2 runs (64 atoms): 996 to 2,097 s each on 32 vCPUs (AMD EPYC).", "r²SCAN relaxation of a doped cell in VASP, 3 runs (32 atoms): 253 to 686 s each on 8 vCPUs (AMD EPYC).", "r²SCAN bands of the doped cell in VASP (32 atoms): 647 s on 16 vCPUs (AMD EPYC).", "r²SCAN stress of the doped cell in VASP (32 atoms): 1,096 s on 16 vCPUs (AMD EPYC).", "r²SCAN stress of the undoped cell in VASP (32 atoms): 654 s on 8 vCPUs (AMD EPYC).", "r²SCAN bands of the undoped cell in VASP (32 atoms): 261 s on 16 vCPUs (Intel Xeon).", "TASK bands of the doped cell in VASP (32 atoms): 1,028 s on 16 vCPUs (AMD EPYC).", "TASK bands of the undoped cell in VASP (32 atoms): 393 s on 16 vCPUs (AMD EPYC).", "LAK bands of the doped cell in VASP (32 atoms): 837 s on 16 vCPUs (AMD EPYC).", "LAK bands of the undoped cell in VASP (32 atoms): 275 s on 16 vCPUs (AMD EPYC).", "HSE06 bands of the doped cell in VASP (32 atoms): 901 s on 16 vCPUs (AMD EPYC).", "HSE06 bands of the undoped cell in VASP (32 atoms): 1,478 s on 16 vCPUs (Intel Xeon)."]}